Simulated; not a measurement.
{"formula": "Li(NH3)BH4", "space_group": "Pnma", "property": "dielectric response", "method": {"name": "r²SCAN perturbation theory for the field, and r²SCAN+rVV10 finite displacements for the vibrations, at 0 K", "program": "dft", "known_error": "In our tests against measurements, in r²SCAN, electronic permittivities of main-group and closed-shell compounds were typically 4% too high (65 crystals), but no tested crystal was molecular or hydrogen-bonded."}, "notes": ["Harmonic stretches of bonds to H lie several per cent above the real ones.", "The indices and the reflectance, at normal incidence, hold well below the gap and above the vibrations, and the polarisability is by Clausius and Mossotti's relation. A single permittivity is a mean over directions, and the single index and the reflectance follow from the mean electronic permittivity. The principal indices are listed lowest first, and the birefringence is their spread.", "Tensors have x along a and y in the plane of a and b, and a Born tensor is that of the atom at its site's listed position, with a row for each direction of the field. An element's sites are numbered in the structure's order.", "The listed frequencies are harmonic, at Γ and transverse, with each degenerate set given once, and a negative one is imaginary. Stability away from Γ wasn't calculated.", "The remaining notes are on the crystal's structure and ground state.", "The gap in r²SCAN+rVV10 is typically 20 to 30% too narrow, by our tests."], "values": {"static_permittivity": null, "electronic_permittivity": 2.22, "ionic_permittivity": null, "refractive_index": 1.49, "principal_refractive_indices": [1.471, 1.486, 1.509], "birefringence": 0.038, "reflectance_below_the_gap": 0.039, "electronic_polarisability_Å3_per_formula_unit": 6.01, "static_permittivity_tensor": null, "electronic_permittivity_tensor": [[2.16, 0, 0], [0, 2.28, 0], [0, 0, 2.21]], "born_charges_e": [{"site": "Li", "mean": 0.94, "tensor": [[0.8, 0, 0.04], [0, 1.1, 0], [0.06, 0, 0.92]]}, {"site": "B", "mean": 0.2, "tensor": [[0.19, 0, 0.09], [0, 0.22, 0], [0.02, 0, 0.19]]}, {"site": "N", "mean": -0.71, "tensor": [[-0.83, 0, -0.09], [0, -0.64, 0], [-0.05, 0, -0.66]]}, {"site": "H1", "mean": -0.31, "tensor": [[-0.44, 0, -0.14], [0, -0.18, 0], [-0.13, 0, -0.32]]}, {"site": "H2", "mean": 0.27, "tensor": [[0.31, 0, 0.02], [0, 0.26, 0], [-0.02, 0, 0.25]]}, {"site": "H3", "mean": -0.31, "tensor": [[-0.36, 0, -0.15], [0, -0.24, 0], [-0.18, 0, -0.34]]}, {"site": "H4", "mean": 0.27, "tensor": [[0.32, -0.03, 0.04], [0.01, 0.25, -0.09], [0.03, -0.07, 0.25]]}, {"site": "H5", "mean": -0.31, "tensor": [[-0.15, -0.03, 0], [-0.04, -0.51, -0.22], [0, -0.19, -0.27]]}], "infrared_active_frequencies_cm-1": [-97, 23, 98, 106, 142, 160, 227, 237, 239, 262, 344, 352, 425, 445, 446, 449, 479, 491, 514, 535, 1100, 1100, 1100, 1192, 1213, 1222, 1236, 1271, 1309, 1310, 1636, 1673, 1679, 2333, 2338, 2375, 2376, 2429, 2439, 2450, 3437, 3440, 3531, 3545, 3548], "permittivity_that_each_adds": null, "other_optical_frequencies_cm-1": [-97, -91, -89, 22, 60, 64, 78, 86, 118, 125, 126, 128, 135, 193, 193, 226, 238, 243, 256, 263, 265, 281, 289, 290, 291, 431, 433, 439, 445, 469, 479, 482, 482, 493, 503, 505, 517, 1100, 1100, 1101, 1104, 1104, 1196, 1212, 1217, 1245, 1271, 1273, 1273, 1318, 1319, 1625, 1627, 1638, 1671, 1679, 2331, 2332, 2367, 2368, 2428, 2428, 2429, 2448, 2451, 3437, 3440, 3531, 3532, 3532, 3545, 3551], "highest_polar_longitudinal_frequency_cm-1": 3551}, "structure": {"cell": {"a": 5.673, "b": 4.392, "c": 14.001}, "sites": [["Li", "4c", 0.1235, 0.25, 0.0737], ["B", "4c", 0.0785, 0.25, 0.8998], ["N", "4c", 0.4235, 0.25, 0.15], ["H", "4c", 0.2629, 0.25, 0.9454], ["H", "4c", 0.3876, 0.25, 0.2212], ["H", "4c", 0.408, 0.25, 0.5459], ["H", "8d", 0.0291, 0.0666, 0.3616], ["H", "8d", 0.0714, 0.0261, 0.8487]], "relaxed_in": "r²SCAN+rVV10", "starting_structure": "a calculated one from the Materials Project"}, "ground_state": {"method": "r²SCAN+rVV10", "program": "dft", "energy_above_hull_meV_per_atom": 0, "magnetic_order": "none"}, "notes_on_the_results": {"notes": ["The static permittivity is too unsure to count as a result. A vibration at Γ is imaginary, at 97i cm⁻¹, so in r²SCAN+rVV10 the crystal would distort, unless zero-point motion or heat holds it. The ions' response holds only at a minimum. Moving the atoms along the vibration at 97i cm⁻¹ would lower the space group to Pna2_1. From the electrons and the real vibrations alone, the static permittivity would be 3.29 along a, 4.94 along b and 3.16 along c, with a mean of 3.80. That leaves out a polar vibration that came out imaginary or at zero, so a real crystal's value may be far higher for a field along that vibration's dipole.", "The lowest optical vibration's kinetic energy is 94% H, and the highest one's 92% H.", "By site, the lowest vibration's kinetic energy is 53% H4 and 40% H2.", "The structure's symmetry forbids piezoelectricity."]}, "run_times": {"this_property": ["r²SCAN+rVV10 finite-difference Γ-point phonons with their ground state (40 atoms, 24 k-points): 78 s on 16 vCPUs (AMD EPYC).", "r²SCAN DFPT permittivity and Born charges with their ground state (40 atoms, 24 k-points, further k-points of its own for the field's response): 15 s on 4 vCPUs (Intel Xeon 6975P-C).", "Together these used 22 vCPU-minutes."]}}